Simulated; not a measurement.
{"material": "amorphous Mg₀.₈La₀.₂O₁.₁ on 4H-SiC", "family": "amorphous insulators on GaN and silicon carbide", "design": {"channel": "4H-SiC", "host": "Mg", "guest": "La", "share": 0.2, "nitrogen": 0}, "what": "one periodic stack of amorphous Mg₀.₈La₀.₂O₁.₁ and 4H-SiC(0001), with two interfaces", "formula": "La10Mg40C120H24O67Si120", "method": "Quenched from the melt with the learned potential PET-MAD, and partly relaxed in r²SCAN with the channel's inner planes held. The barriers use this stack's line-up, HSE06 edges for the channel, and dielectric-dependent PBE0 edges for the vibrating glass. The channel is two mirrored halves, whose backs are capped with hydrogen and face each other across a gap.", "check_against_measurements": {"summary": "Barriers for holes were compared with 18 photoemission values from three groups, mostly of simple oxides on GaN. A change of insulator within one group's values was 0.63 eV off, against 1.03 eV for predicting no change, but among the metal oxides alone it was hardly better than predicting no change. Barriers for electrons failed the same check (1.6 eV off, no better than no change), and oxynitrides, the interface's own dipole and the other properties are unchecked.", "properties": {"barrier for holes": {"bar": "missed, with an error in a change of 0.63 eV, where 0.5 was allowed and predicting no change gives 1.03", "least_change_taken_as_resolved": "0.65 eV"}}, "failed": {"barrier for electrons": "an error in a change of 1.63 eV, against a bar of 0.50 and 1.60 for predicting no change"}}, "known_limit": "Against 12 measured cases on GaN and SiC, ten of this method's conduction edges were within about 0.8 eV, as often high as low. MgO's was about 3 eV too low, and that of an oxide of Al and Ti 1.5 eV too high. So a change in the barrier for electrons between insulators was no better than predicting none.", "caveats": ["By our own rule, a cell is partly crystallised if its cations' strongest Bragg peak is over half a perfect crystal's. Glassy ones have 0.15 to 0.4 of it, and some lie between.", "The hybrid's gaps of these glasses can miss those of real films by about 2 eV either way. Silica's is 9.9 eV against a measured 8.9 (Afanas'ev and Stesmans, 2000), and MgO's barriers on GaN are 2.3 eV for holes and 0.1 for electrons, against a measured 1.2 and 2.8 (Supardan and colleagues, 2019)."], "why_null": "On GaN, this method put the conduction edge about 3 eV too low for MgO, and 1.5 eV too high for an oxide of Al and Ti, so it gives no barrier for electrons for insulators like those.", "quench_ps": 13.8, "partly_crystallised": false, "strongest_bragg_peak_of_the_cations": 0.302, "barriers_ev": {"electrons": null, "holes": 2.407}, "r2scan_gap_at_one_k_point_ev": 2.003, "largest_force_left_ev_angstrom": 0.042, "structure_from_learned_potential": {"lattice_angstrom": [[9.228, 5.328, 0.0], [-9.228, 5.328, 0.0], [0.0, 0.0, 45.128]], "sites_fractional": [["Si", 0.0043, 0.5022, 0.6081], ["Si", 0.1686, 0.8353, 0.6082], ["Si", 0.9968, 0.9959, 0.6069], ["Si", 0.1644, 0.3295, 0.6068], ["Si", 0.3351, 0.6702, 0.6068], ["Si", 0.3321, 0.1669, 0.6084], ["Si", 0.5001, 0.5005, 0.6085], ["Si", 0.6659, 0.833, 0.6076], ["Si", 0.5023, 0.007, 0.6073], ["Si", 0.6686, 0.3375, 0.6063], ["Si", 0.8377, 0.6685, 0.6077], ["Si", 0.832, 0.1672, 0.6067], ["C", 0.1687, 0.6693, 0.5935], ["C", 0.3338, 0.0017, 0.5938], ["C", 0.1649, 0.1645, 0.5934], ["C", 0.3329, 0.5001, 0.5942], ["C", 0.5011, 0.8369, 0.5936], ["C", 0.4989, 0.3345, 0.5938], ["C", 0.6675, 0.6663, 0.5943], ["C", 0.8321, 0.9996, 0.5933], ["C", 0.6679, 0.1698, 0.5928], ["C", 0.8372, 0.5025, 0.5934], ["C", 0.0021, 0.8336, 0.5933], ["C", 0.0001, 0.3333, 0.5935], ["Si", 0.1668, 0.6673, 0.5516], ["Si", 0.3332, 0.0002, 0.5518], ["Si", 0.1663, 0.1661, 0.5516], ["Si", 0.3333, 0.4999, 0.5517], ["Si", 0.5001, 0.8341, 0.5516], ["Si", 0.4995, 0.3336, 0.5518], ["Si", 0.6667, 0.6663, 0.5519], ["Si", 0.833, 0.9998, 0.5515], ["Si", 0.6667, 0.1671, 0.5512], ["Si", 0.8343, 0.5007, 0.5516], ["Si", 0.0005, 0.8332, 0.5515], ["Si", 0.9999, 0.3334, 0.5515], ["C", 0.1667, 0.5, 0.5376], ["C", 0.3333, 0.8333, 0.5376], ["C", 0.1667, 1.0, 0.5376], ["C", 0.3333, 0.3333, 0.5376], ["C", 0.5, 0.6667, 0.5376], ["C", 0.5, 0.1667, 0.5376], ["C", 0.6667, 0.5, 0.5376], ["C", 0.8333, 0.8333, 0.5376], ["C", 0.6667, 1.0, 0.5376], ["C", 0.8333, 0.3333, 0.5376], ["C", 0.0, 0.6667, 0.5376], ["C", 0.0, 0.1667, 0.5376], ["Si", 0.1667, 0.5, 0.4957], ["Si", 0.3333, 0.8333, 0.4957], ["Si", 0.1667, 1.0, 0.4957], ["Si", 0.3333, 0.3333, 0.4957], ["Si", 0.5, 0.6667, 0.4957], ["Si", 0.5, 0.1667, 0.4957], ["Si", 0.6667, 0.5, 0.4957], ["Si", 0.8333, 0.8333, 0.4957], ["Si", 0.6667, 1.0, 0.4957], ["Si", 0.8333, 0.3333, 0.4957], ["Si", 0.0, 0.6667, 0.4957], ["Si", 0.0, 0.1667, 0.4957], ["C", 0.1667, 0.6667, 0.4817], ["C", 0.3333, 0.0, 0.4817], ["C", 0.1667, 0.1667, 0.4817], ["C", 0.3333, 0.5, 0.4817], ["C", 0.5, 0.8333, 0.4817], ["C", 0.5, 0.3333, 0.4817], ["C", 0.6667, 0.6667, 0.4817], ["C", 0.8333, 0.0, 0.4817], ["C", 0.6667, 0.1667, 0.4817], ["C", 0.8333, 0.5, 0.4817], ["C", 0.0, 0.8333, 0.4817], ["C", 0.0, 0.3333, 0.4817], ["Si", 0.1667, 0.6667, 0.4399], ["Si", 0.3333, 0.0, 0.4399], ["Si", 0.1667, 0.1667, 0.4399], ["Si", 0.3333, 0.5, 0.4399], ["Si", 0.5, 0.8333, 0.4399], ["Si", 0.5, 0.3333, 0.4399], ["Si", 0.6667, 0.6667, 0.4399], ["Si", 0.8333, 0.0, 0.4399], ["Si", 0.6667, 0.1667, 0.4399], ["Si", 0.8333, 0.5, 0.4399], ["Si", 0.0, 0.8333, 0.4399], ["Si", 0.0, 0.3333, 0.4399], ["C", 1.0, 0.5, 0.426], ["C", 0.1667, 0.8333, 0.426], ["C", 0.0, 0.0, 0.426], ["C", 0.1667, 0.3333, 0.426], ["C", 0.3333, 0.6667, 0.426], ["C", 0.3333, 0.1667, 0.426], ["C", 0.5, 0.5, 0.426], ["C", 0.6667, 0.8333, 0.426], ["C", 0.5, 1.0, 0.426], ["C", 0.6667, 0.3333, 0.426], ["C", 0.8333, 0.6667, 0.426], ["C", 0.8333, 0.1667, 0.426], ["Si", 1.0, 0.5, 0.3841], ["Si", 0.1667, 0.8333, 0.3841], ["Si", 0.0, 0.0, 0.3841], ["Si", 0.1667, 0.3333, 0.3841], ["Si", 0.3333, 0.6667, 0.3841], ["Si", 0.3333, 0.1667, 0.3841], ["Si", 0.5, 0.5, 0.3841], ["Si", 0.6667, 0.8333, 0.3841], ["Si", 0.5, 1.0, 0.3841], ["Si", 0.6667, 0.3333, 0.3841], ["Si", 0.8333, 0.6667, 0.3841], ["Si", 0.8333, 0.1667, 0.3841], ["C", 0.1667, 0.6667, 0.3701], ["C", 0.3333, 0.0, 0.3701], ["C", 0.1667, 0.1667, 0.3701], ["C", 0.3333, 0.5, 0.3701], ["C", 0.5, 0.8333, 0.3701], ["C", 0.5, 0.3333, 0.3701], ["C", 0.6667, 0.6667, 0.3701], ["C", 0.8333, 0.0, 0.3701], ["C", 0.6667, 0.1667, 0.3701], ["C", 0.8333, 0.5, 0.3701], ["C", 0.0, 0.8333, 0.3701], ["C", 0.0, 0.3333, 0.3701], ["H", 0.1667, 0.6667, 0.3464], ["H", 0.3333, 0.0, 0.3464], ["H", 0.1667, 0.1667, 0.3464], ["H", 0.3333, 0.5, 0.3464], ["H", 0.5, 0.8333, 0.3464], ["H", 0.5, 0.3333, 0.3464], ["H", 0.6667, 0.6667, 0.3464], ["H", 0.8333, 0.0, 0.3464], ["H", 0.6667, 0.1667, 0.3464], ["H", 0.8333, 0.5, 0.3464], ["H", 0.0, 0.8333, 0.3464], ["H", 0.0, 0.3333, 0.3464], ["Si", 0.9989, 0.501, 0.9999], ["Si", 0.1682, 0.8334, 0.0008], ["Si", 0.9966, 0.9995, 0.0006], ["Si", 0.1641, 0.333, 0.0003], ["Si", 0.3328, 0.6681, 0.0002], ["Si", 0.3299, 0.1656, 0.0001], ["Si", 0.4957, 0.502, 0.0005], ["Si", 0.6652, 0.8333, 0.9994], ["Si", 0.4997, 0.0004, 1.0], ["Si", 0.6671, 0.3362, 0.9998], ["Si", 0.8324, 0.6669, 0.999], ["Si", 0.8321, 0.1688, 0.0008], ["C", 0.1659, 0.6665, 0.014], ["C", 0.3335, 0.001, 0.014], ["C", 0.1643, 0.1664, 0.0139], ["C", 0.3293, 0.5003, 0.0144], ["C", 0.4992, 0.8338, 0.0138], ["C", 0.4982, 0.3338, 0.0132], ["C", 0.6663, 0.6672, 0.0133], ["C", 0.8313, 0.0007, 0.014], ["C", 0.6652, 0.1682, 0.0138], ["C", 0.8329, 0.5016, 0.0137], ["C", 0.9996, 0.8336, 0.0135], ["C", 0.9989, 0.3346, 0.014], ["Si", 0.1665, 0.6664, 0.0559], ["Si", 0.3335, 0.0003, 0.0559], ["Si", 0.1663, 0.1666, 0.0559], ["Si", 0.3325, 0.5001, 0.056], ["Si", 0.4999, 0.8334, 0.0557], ["Si", 0.4998, 0.3334, 0.0556], ["Si", 0.6668, 0.6669, 0.0555], ["Si", 0.8328, 1.0, 0.0559], ["Si", 0.6663, 0.1669, 0.0558], ["Si", 0.8332, 0.5004, 0.0557], ["Si", 0.9997, 0.8332, 0.0557], ["Si", 0.9999, 0.3337, 0.0559], ["C", 0.1667, 0.5, 0.0696], ["C", 0.3333, 0.8333, 0.0696], ["C", 0.1667, 1.0, 0.0696], ["C", 0.3333, 0.3333, 0.0696], ["C", 0.5, 0.6667, 0.0696], ["C", 0.5, 0.1667, 0.0696], ["C", 0.6667, 0.5, 0.0696], ["C", 0.8333, 0.8333, 0.0696], ["C", 0.6667, 1.0, 0.0696], ["C", 0.8333, 0.3333, 0.0696], ["C", 0.0, 0.6667, 0.0696], ["C", 0.0, 0.1667, 0.0696], ["Si", 0.1667, 0.5, 0.1116], ["Si", 0.3333, 0.8333, 0.1116], ["Si", 0.1667, 1.0, 0.1116], ["Si", 0.3333, 0.3333, 0.1116], ["Si", 0.5, 0.6667, 0.1116], ["Si", 0.5, 0.1667, 0.1116], ["Si", 0.6667, 0.5, 0.1116], ["Si", 0.8333, 0.8333, 0.1116], ["Si", 0.6667, 1.0, 0.1116], ["Si", 0.8333, 0.3333, 0.1116], ["Si", 0.0, 0.6667, 0.1116], ["Si", 0.0, 0.1667, 0.1116], ["C", 0.1667, 0.6667, 0.1256], ["C", 0.3333, 0.0, 0.1256], ["C", 0.1667, 0.1667, 0.1256], ["C", 0.3333, 0.5, 0.1256], ["C", 0.5, 0.8333, 0.1256], ["C", 0.5, 0.3333, 0.1256], ["C", 0.6667, 0.6667, 0.1256], ["C", 0.8333, 0.0, 0.1256], ["C", 0.6667, 0.1667, 0.1256], ["C", 0.8333, 0.5, 0.1256], ["C", 0.0, 0.8333, 0.1256], ["C", 0.0, 0.3333, 0.1256], ["Si", 0.1667, 0.6667, 0.1674], ["Si", 0.3333, 0.0, 0.1674], ["Si", 0.1667, 0.1667, 0.1674], ["Si", 0.3333, 0.5, 0.1674], ["Si", 0.5, 0.8333, 0.1674], ["Si", 0.5, 0.3333, 0.1674], ["Si", 0.6667, 0.6667, 0.1674], ["Si", 0.8333, 0.0, 0.1674], ["Si", 0.6667, 0.1667, 0.1674], ["Si", 0.8333, 0.5, 0.1674], ["Si", 0.0, 0.8333, 0.1674], ["Si", 0.0, 0.3333, 0.1674], ["C", 1.0, 0.5, 0.1812], ["C", 0.1667, 0.8333, 0.1812], ["C", 0.0, 0.0, 0.1812], ["C", 0.1667, 0.3333, 0.1812], ["C", 0.3333, 0.6667, 0.1812], ["C", 0.3333, 0.1667, 0.1812], ["C", 0.5, 0.5, 0.1812], ["C", 0.6667, 0.8333, 0.1812], ["C", 0.5, 1.0, 0.1812], ["C", 0.6667, 0.3333, 0.1812], ["C", 0.8333, 0.6667, 0.1812], ["C", 0.8333, 0.1667, 0.1812], ["Si", 1.0, 0.5, 0.2232], ["Si", 0.1667, 0.8333, 0.2232], ["Si", 0.0, 0.0, 0.2232], ["Si", 0.1667, 0.3333, 0.2232], ["Si", 0.3333, 0.6667, 0.2232], ["Si", 0.3333, 0.1667, 0.2232], ["Si", 0.5, 0.5, 0.2232], ["Si", 0.6667, 0.8333, 0.2232], ["Si", 0.5, 1.0, 0.2232], ["Si", 0.6667, 0.3333, 0.2232], ["Si", 0.8333, 0.6667, 0.2232], ["Si", 0.8333, 0.1667, 0.2232], ["C", 0.1667, 0.6667, 0.2372], ["C", 0.3333, 0.0, 0.2372], ["C", 0.1667, 0.1667, 0.2372], ["C", 0.3333, 0.5, 0.2372], ["C", 0.5, 0.8333, 0.2372], ["C", 0.5, 0.3333, 0.2372], ["C", 0.6667, 0.6667, 0.2372], ["C", 0.8333, 0.0, 0.2372], ["C", 0.6667, 0.1667, 0.2372], ["C", 0.8333, 0.5, 0.2372], ["C", 0.0, 0.8333, 0.2372], ["C", 0.0, 0.3333, 0.2372], ["H", 0.1667, 0.6667, 0.2609], ["H", 0.3333, 0.0, 0.2609], ["H", 0.1667, 0.1667, 0.2609], ["H", 0.3333, 0.5, 0.2609], ["H", 0.5, 0.8333, 0.2609], ["H", 0.5, 0.3333, 0.2609], ["H", 0.6667, 0.6667, 0.2609], ["H", 0.8333, 0.0, 0.2609], ["H", 0.6667, 0.1667, 0.2609], ["H", 0.8333, 0.5, 0.2609], ["H", 0.0, 0.8333, 0.2609], ["H", 0.0, 0.3333, 0.2609], ["O", 0.8286, 0.1673, 0.6433], ["Mg", 0.7435, 0.5142, 0.8037], ["O", 0.7882, 0.2142, 0.8054], ["O", 0.1627, 0.321, 0.6439], ["O", 0.1513, 0.9875, 0.916], ["O", 0.1592, 0.3283, 0.9636], ["Mg", 0.5075, 0.8573, 0.6638], ["Mg", 0.6672, 0.1707, 0.9408], ["O", 0.8863, 0.9216, 0.7531], ["Mg", 0.3381, 0.0243, 0.6725], ["O", 0.1854, 0.4891, 0.6941], ["O", 0.6662, 0.8406, 0.9634], ["Mg", 0.2383, 0.8982, 0.8206], ["O", 0.4935, 0.7171, 0.7736], ["O", 0.0005, 0.5016, 0.9633], ["O", 0.0146, 0.3483, 0.8612], ["O", 0.1459, 0.9146, 0.855], ["Mg", 0.2686, 0.6291, 0.7906], ["O", 0.6781, 0.4002, 0.8419], ["Mg", 0.985, 0.2741, 0.8196], ["Mg", 0.9995, 0.3329, 0.9393], ["O", 0.2786, 0.2182, 0.7618], ["Mg", 0.9471, 0.9289, 0.7954], ["La", 0.6801, 0.6925, 0.8856], ["O", 0.0115, 0.6624, 0.9108], ["Mg", 0.8224, 0.2957, 0.7669], ["Mg", 0.014, 0.8364, 0.9443], ["O", 0.6734, 0.1192, 0.7476], ["Mg", 0.5006, 0.4013, 0.8351], ["O", 0.1751, 0.8322, 0.9643], ["O", 0.8448, 0.3259, 0.6939], ["La", 0.2858, 0.4895, 0.8701], ["O", 0.3654, 0.8526, 0.692], ["O", 0.5005, 0.002, 0.9635], ["O", 0.3432, 0.6751, 0.6438], ["O", 0.108, 0.8853, 0.7861], ["O", 0.3194, 0.1602, 0.6443], ["O", 0.6577, 0.1378, 0.8636], ["O", 0.5371, 0.6, 0.8464], ["O", 0.1601, 0.5044, 0.9142], ["Mg", 0.5149, 0.999, 0.8901], ["Mg", 0.1793, 0.6734, 0.668], ["La", 0.2196, 0.409, 0.7431], ["O", 0.9851, 0.9841, 0.6433], ["Mg", 0.8218, 0.0076, 0.942], ["O", 0.2768, 0.3192, 0.9075], ["Mg", 0.5806, 0.6433, 0.8017], ["O", 0.8328, 0.1741, 0.9642], ["La", 0.5402, 0.9587, 0.7878], ["O", 0.8437, 0.6697, 0.9625], ["O", 0.9827, 0.1388, 0.693], ["O", 0.6667, 0.9852, 0.913], ["O", 0.6704, 0.3447, 0.6422], ["O", 0.6619, 0.8378, 0.6438], ["Mg", 0.0079, 0.0046, 0.718], ["Mg", 0.1735, 0.67, 0.9385], ["O", 0.9828, 0.3116, 0.7441], ["O", 0.0528, 0.6779, 0.7047], ["Mg", 0.8343, 0.1697, 0.8863], ["Mg", 0.9986, 0.3299, 0.6664], ["O", 0.0238, 0.505, 0.6439], ["Mg", 0.1626, 0.8382, 0.8914], ["O", 0.8338, 0.333, 0.9117], ["Mg", 0.5197, 0.0209, 0.7177], ["O", 0.3027, 0.2979, 0.8446], ["O", 0.1868, 0.418, 0.7983], ["O", 0.3182, 0.1568, 0.9636], ["O", 0.337, 0.8479, 0.9108], ["La", 0.6572, 0.7765, 0.7294], ["Mg", 0.6759, 0.3191, 0.883], ["Mg", 0.3166, 0.5021, 0.9396], ["O", 0.8413, 0.7661, 0.7039], ["Mg", 0.6316, 0.2105, 0.8271], ["O", 0.4794, 0.6332, 0.9087], ["O", 0.5096, 0.0223, 0.6438], ["O", 0.0294, 0.1098, 0.8186], ["Mg", 0.2296, 0.2583, 0.803], ["O", 0.4772, 0.5027, 0.9649], ["O", 0.1554, 0.9995, 0.6946], ["La", 0.6811, 0.509, 0.6763], ["O", 0.5387, 0.5142, 0.7201], ["O", 0.3342, 0.6713, 0.9633], ["Mg", 0.825, 0.9983, 0.6645], ["O", 0.5191, 0.1868, 0.6986], ["O", 0.4944, 0.5019, 0.6455], ["Mg", 0.0005, 0.4858, 0.8896], ["O", 0.3742, 0.9421, 0.7506], ["Mg", 0.8401, 0.512, 0.9372], ["Mg", 0.3362, 0.003, 0.9391], ["Mg", 0.8336, 0.1608, 0.7174], ["O", 0.9705, 0.1377, 0.9123], ["O", 0.7936, 0.7178, 0.7991], ["Mg", 0.3198, 0.4975, 0.6623], ["O", 0.1695, 0.8332, 0.6449], ["Mg", 0.2499, 0.7711, 0.7264], ["O", 0.5141, 0.1626, 0.912], ["O", 0.9879, 0.994, 0.9637], ["Mg", 0.2852, 0.0394, 0.77], ["O", 0.1659, 0.6061, 0.7528], ["O", 0.5341, 0.4423, 0.7929], ["Mg", 0.1422, 0.1551, 0.9378], ["O", 0.4314, 0.0928, 0.8059], ["O", 0.6682, 0.966, 0.6974], ["O", 0.8472, 0.6725, 0.644], ["O", 0.3326, 0.7852, 0.8179], ["O", 0.6915, 0.5011, 0.9029], ["La", 0.485, 0.3513, 0.9302], ["Mg", 0.5034, 0.8234, 0.9376], ["Mg", 0.0065, 0.8147, 0.6725], ["O", 0.675, 0.3414, 0.9633], ["La", 0.5313, 0.3266, 0.7457], ["O", 0.7936, 0.4666, 0.7644], ["Mg", 0.01, 0.4796, 0.7165], ["La", 0.9493, 0.7141, 0.7506], ["Mg", 0.6745, 0.2013, 0.6675], ["Mg", 0.1462, 0.1408, 0.6653], ["La", 0.1213, 0.1055, 0.8701]]}, "structure_after_r2scan": {"lattice_angstrom": [[9.228, 5.328, 0.0], [-9.228, 5.328, 0.0], [0.0, 0.0, 45.128]], "sites_fractional": [["Si", 0.0045, 0.5021, 0.608], ["Si", 0.1686, 0.8345, 0.6079], ["Si", 0.9972, 0.9961, 0.6065], ["Si", 0.1642, 0.3287, 0.6064], ["Si", 0.3351, 0.6698, 0.6066], ["Si", 0.3324, 0.1664, 0.6081], ["Si", 0.501, 0.5, 0.6084], ["Si", 0.6661, 0.8329, 0.6075], ["Si", 0.5021, 0.0063, 0.6072], ["Si", 0.6685, 0.3362, 0.6061], ["Si", 0.8373, 0.6678, 0.6071], ["Si", 0.8323, 0.167, 0.6066], ["C", 0.1687, 0.6688, 0.5934], ["C", 0.3339, 0.0012, 0.5937], ["C", 0.1653, 0.1642, 0.5932], ["C", 0.3332, 0.4997, 0.5942], ["C", 0.5011, 0.8364, 0.5936], ["C", 0.4993, 0.3339, 0.5938], ["C", 0.6675, 0.6663, 0.5941], ["C", 0.8324, 0.9996, 0.5932], ["C", 0.6679, 0.169, 0.5928], ["C", 0.837, 0.5016, 0.5934], ["C", 0.0022, 0.8334, 0.5931], ["C", 0.0001, 0.3332, 0.5934], ["Si", 0.1668, 0.6672, 0.5516], ["Si", 0.3332, 0.0001, 0.5518], ["Si", 0.1663, 0.1659, 0.5515], ["Si", 0.3334, 0.4998, 0.5518], ["Si", 0.5001, 0.8341, 0.5516], ["Si", 0.4995, 0.3334, 0.5518], ["Si", 0.6667, 0.6663, 0.5519], ["Si", 0.833, 0.9998, 0.5515], ["Si", 0.6668, 0.1669, 0.5513], ["Si", 0.8344, 0.5004, 0.5516], ["Si", 0.0006, 0.8332, 0.5515], ["Si", 0.9997, 0.3333, 0.5515], ["C", 0.1667, 0.5, 0.5376], ["C", 0.3333, 0.8333, 0.5376], ["C", 0.1667, 1.0, 0.5376], ["C", 0.3333, 0.3333, 0.5376], ["C", 0.5, 0.6667, 0.5376], ["C", 0.5, 0.1667, 0.5376], ["C", 0.6667, 0.5, 0.5376], ["C", 0.8333, 0.8333, 0.5376], ["C", 0.6667, 1.0, 0.5376], ["C", 0.8333, 0.3333, 0.5376], ["C", 0.0, 0.6667, 0.5376], ["C", 0.0, 0.1667, 0.5376], ["Si", 0.1667, 0.5, 0.4957], ["Si", 0.3333, 0.8333, 0.4957], ["Si", 0.1667, 1.0, 0.4957], ["Si", 0.3333, 0.3333, 0.4957], ["Si", 0.5, 0.6667, 0.4957], ["Si", 0.5, 0.1667, 0.4957], ["Si", 0.6667, 0.5, 0.4957], ["Si", 0.8333, 0.8333, 0.4957], ["Si", 0.6667, 1.0, 0.4957], ["Si", 0.8333, 0.3333, 0.4957], ["Si", 0.0, 0.6667, 0.4957], ["Si", 0.0, 0.1667, 0.4957], ["C", 0.1667, 0.6667, 0.4817], ["C", 0.3333, 0.0, 0.4817], ["C", 0.1667, 0.1667, 0.4817], ["C", 0.3333, 0.5, 0.4817], ["C", 0.5, 0.8333, 0.4817], ["C", 0.5, 0.3333, 0.4817], ["C", 0.6667, 0.6667, 0.4817], ["C", 0.8333, 0.0, 0.4817], ["C", 0.6667, 0.1667, 0.4817], ["C", 0.8333, 0.5, 0.4817], ["C", 0.0, 0.8333, 0.4817], ["C", 0.0, 0.3333, 0.4817], ["Si", 0.1667, 0.6667, 0.4399], ["Si", 0.3333, 0.0, 0.4399], ["Si", 0.1667, 0.1667, 0.4399], ["Si", 0.3333, 0.5, 0.4399], ["Si", 0.5, 0.8333, 0.4399], ["Si", 0.5, 0.3333, 0.4399], ["Si", 0.6667, 0.6667, 0.4399], ["Si", 0.8333, 0.0, 0.4399], ["Si", 0.6667, 0.1667, 0.4399], ["Si", 0.8333, 0.5, 0.4399], ["Si", 0.0, 0.8333, 0.4399], ["Si", 0.0, 0.3333, 0.4399], ["C", 1.0, 0.5, 0.426], ["C", 0.1667, 0.8333, 0.426], ["C", 0.0, 0.0, 0.426], ["C", 0.1667, 0.3333, 0.426], ["C", 0.3333, 0.6667, 0.426], ["C", 0.3333, 0.1667, 0.426], ["C", 0.5, 0.5, 0.426], ["C", 0.6667, 0.8333, 0.426], ["C", 0.5, 1.0, 0.426], ["C", 0.6667, 0.3333, 0.426], ["C", 0.8333, 0.6667, 0.426], ["C", 0.8333, 0.1667, 0.426], ["Si", 1.0, 0.5, 0.3841], ["Si", 0.1667, 0.8333, 0.3841], ["Si", 0.0, 0.0, 0.3841], ["Si", 0.1667, 0.3333, 0.3841], ["Si", 0.3333, 0.6667, 0.3841], ["Si", 0.3333, 0.1667, 0.3841], ["Si", 0.5, 0.5, 0.3841], ["Si", 0.6667, 0.8333, 0.3841], ["Si", 0.5, 1.0, 0.3841], ["Si", 0.6667, 0.3333, 0.3841], ["Si", 0.8333, 0.6667, 0.3841], ["Si", 0.8333, 0.1667, 0.3841], ["C", 0.1667, 0.6667, 0.3701], ["C", 0.3333, 0.0, 0.3701], ["C", 0.1667, 0.1667, 0.3701], ["C", 0.3333, 0.5, 0.3701], ["C", 0.5, 0.8333, 0.3701], ["C", 0.5, 0.3333, 0.3701], ["C", 0.6667, 0.6667, 0.3701], ["C", 0.8333, 0.0, 0.3701], ["C", 0.6667, 0.1667, 0.3701], ["C", 0.8333, 0.5, 0.3701], ["C", 0.0, 0.8333, 0.3701], ["C", 0.0, 0.3333, 0.3701], ["H", 0.1667, 0.6667, 0.3464], ["H", 0.3333, 0.0, 0.3464], ["H", 0.1667, 0.1667, 0.3464], ["H", 0.3333, 0.5, 0.3464], ["H", 0.5, 0.8333, 0.3464], ["H", 0.5, 0.3333, 0.3464], ["H", 0.6667, 0.6667, 0.3464], ["H", 0.8333, 0.0, 0.3464], ["H", 0.6667, 0.1667, 0.3464], ["H", 0.8333, 0.5, 0.3464], ["H", 0.0, 0.8333, 0.3464], ["H", 0.0, 0.3333, 0.3464], ["Si", 0.9994, 0.5, 0.0002], ["Si", 0.1686, 0.8317, 0.0009], ["Si", 0.9969, 0.9974, 0.0005], ["Si", 0.1643, 0.3308, 0.0003], ["Si", 0.3331, 0.6661, 0.0004], ["Si", 0.3302, 0.1637, 0.0], ["Si", 0.4961, 0.5003, 0.0004], ["Si", 0.6653, 0.8313, 0.9994], ["Si", 0.4998, 0.9986, 0.0002], ["Si", 0.6679, 0.3342, 0.9997], ["Si", 0.8325, 0.6652, 0.9988], ["Si", 0.8331, 0.1667, 0.0007], ["C", 0.1664, 0.6652, 0.0142], ["C", 0.3337, 0.9995, 0.0141], ["C", 0.1646, 0.1647, 0.0138], ["C", 0.3297, 0.4985, 0.0143], ["C", 0.4996, 0.8322, 0.0139], ["C", 0.4989, 0.3323, 0.013], ["C", 0.6665, 0.6655, 0.0133], ["C", 0.8318, 0.999, 0.0139], ["C", 0.6661, 0.1665, 0.0137], ["C", 0.833, 0.5001, 0.0137], ["C", 0.9998, 0.8319, 0.0135], ["C", 0.9992, 0.3331, 0.014], ["Si", 0.1666, 0.6662, 0.0559], ["Si", 0.3335, 1.0, 0.0558], ["Si", 0.1662, 0.1663, 0.0558], ["Si", 0.3324, 0.4997, 0.0559], ["Si", 0.4999, 0.833, 0.0557], ["Si", 0.4999, 0.333, 0.0554], ["Si", 0.6669, 0.6665, 0.0554], ["Si", 0.8329, 0.9997, 0.0557], ["Si", 0.6665, 0.1666, 0.0557], ["Si", 0.8332, 0.5001, 0.0556], ["Si", 0.9997, 0.8328, 0.0556], ["Si", 0.9999, 0.3334, 0.0558], ["C", 0.1667, 0.5, 0.0696], ["C", 0.3333, 0.8333, 0.0696], ["C", 0.1667, 1.0, 0.0696], ["C", 0.3333, 0.3333, 0.0696], ["C", 0.5, 0.6667, 0.0696], ["C", 0.5, 0.1667, 0.0696], ["C", 0.6667, 0.5, 0.0696], ["C", 0.8333, 0.8333, 0.0696], ["C", 0.6667, 1.0, 0.0696], ["C", 0.8333, 0.3333, 0.0696], ["C", 0.0, 0.6667, 0.0696], ["C", 0.0, 0.1667, 0.0696], ["Si", 0.1667, 0.5, 0.1116], ["Si", 0.3333, 0.8333, 0.1116], ["Si", 0.1667, 1.0, 0.1116], ["Si", 0.3333, 0.3333, 0.1116], ["Si", 0.5, 0.6667, 0.1116], ["Si", 0.5, 0.1667, 0.1116], ["Si", 0.6667, 0.5, 0.1116], ["Si", 0.8333, 0.8333, 0.1116], ["Si", 0.6667, 1.0, 0.1116], ["Si", 0.8333, 0.3333, 0.1116], ["Si", 0.0, 0.6667, 0.1116], ["Si", 0.0, 0.1667, 0.1116], ["C", 0.1667, 0.6667, 0.1256], ["C", 0.3333, 0.0, 0.1256], ["C", 0.1667, 0.1667, 0.1256], ["C", 0.3333, 0.5, 0.1256], ["C", 0.5, 0.8333, 0.1256], ["C", 0.5, 0.3333, 0.1256], ["C", 0.6667, 0.6667, 0.1256], ["C", 0.8333, 0.0, 0.1256], ["C", 0.6667, 0.1667, 0.1256], ["C", 0.8333, 0.5, 0.1256], ["C", 0.0, 0.8333, 0.1256], ["C", 0.0, 0.3333, 0.1256], ["Si", 0.1667, 0.6667, 0.1674], ["Si", 0.3333, 0.0, 0.1674], ["Si", 0.1667, 0.1667, 0.1674], ["Si", 0.3333, 0.5, 0.1674], ["Si", 0.5, 0.8333, 0.1674], ["Si", 0.5, 0.3333, 0.1674], ["Si", 0.6667, 0.6667, 0.1674], ["Si", 0.8333, 0.0, 0.1674], ["Si", 0.6667, 0.1667, 0.1674], ["Si", 0.8333, 0.5, 0.1674], ["Si", 0.0, 0.8333, 0.1674], ["Si", 0.0, 0.3333, 0.1674], ["C", 1.0, 0.5, 0.1812], ["C", 0.1667, 0.8333, 0.1812], ["C", 0.0, 0.0, 0.1812], ["C", 0.1667, 0.3333, 0.1812], ["C", 0.3333, 0.6667, 0.1812], ["C", 0.3333, 0.1667, 0.1812], ["C", 0.5, 0.5, 0.1812], ["C", 0.6667, 0.8333, 0.1812], ["C", 0.5, 1.0, 0.1812], ["C", 0.6667, 0.3333, 0.1812], ["C", 0.8333, 0.6667, 0.1812], ["C", 0.8333, 0.1667, 0.1812], ["Si", 1.0, 0.5, 0.2232], ["Si", 0.1667, 0.8333, 0.2232], ["Si", 0.0, 0.0, 0.2232], ["Si", 0.1667, 0.3333, 0.2232], ["Si", 0.3333, 0.6667, 0.2232], ["Si", 0.3333, 0.1667, 0.2232], ["Si", 0.5, 0.5, 0.2232], ["Si", 0.6667, 0.8333, 0.2232], ["Si", 0.5, 1.0, 0.2232], ["Si", 0.6667, 0.3333, 0.2232], ["Si", 0.8333, 0.6667, 0.2232], ["Si", 0.8333, 0.1667, 0.2232], ["C", 0.1667, 0.6667, 0.2372], ["C", 0.3333, 0.0, 0.2372], ["C", 0.1667, 0.1667, 0.2372], ["C", 0.3333, 0.5, 0.2372], ["C", 0.5, 0.8333, 0.2372], ["C", 0.5, 0.3333, 0.2372], ["C", 0.6667, 0.6667, 0.2372], ["C", 0.8333, 0.0, 0.2372], ["C", 0.6667, 0.1667, 0.2372], ["C", 0.8333, 0.5, 0.2372], ["C", 0.0, 0.8333, 0.2372], ["C", 0.0, 0.3333, 0.2372], ["H", 0.1667, 0.6667, 0.2609], ["H", 0.3333, 0.0, 0.2609], ["H", 0.1667, 0.1667, 0.2609], ["H", 0.3333, 0.5, 0.2609], ["H", 0.5, 0.8333, 0.2609], ["H", 0.5, 0.3333, 0.2609], ["H", 0.6667, 0.6667, 0.2609], ["H", 0.8333, 0.0, 0.2609], ["H", 0.6667, 0.1667, 0.2609], ["H", 0.8333, 0.5, 0.2609], ["H", 0.0, 0.8333, 0.2609], ["H", 0.0, 0.3333, 0.2609], ["O", 0.8296, 0.1669, 0.6433], ["Mg", 0.7653, 0.5162, 0.8054], ["O", 0.8002, 0.2032, 0.8062], ["O", 0.1614, 0.3192, 0.6433], ["O", 0.1553, 0.9812, 0.916], ["O", 0.1581, 0.3243, 0.9635], ["Mg", 0.5072, 0.8557, 0.6637], ["Mg", 0.6684, 0.1639, 0.9409], ["O", 0.8949, 0.9184, 0.7538], ["Mg", 0.3405, 0.0246, 0.6723], ["O", 0.1883, 0.4813, 0.6937], ["O", 0.6662, 0.8375, 0.9634], ["Mg", 0.2525, 0.8917, 0.8205], ["O", 0.5194, 0.7214, 0.775], ["O", 0.002, 0.5013, 0.9636], ["O", 0.0261, 0.348, 0.8611], ["O", 0.1628, 0.9126, 0.8548], ["Mg", 0.2946, 0.6237, 0.7907], ["O", 0.6965, 0.3975, 0.8427], ["Mg", 0.0005, 0.2698, 0.82], ["Mg", 0.0016, 0.3367, 0.9407], ["O", 0.2991, 0.2164, 0.7629], ["Mg", 0.9652, 0.9271, 0.7962], ["La", 0.6848, 0.6962, 0.8891], ["O", 0.0143, 0.6576, 0.9107], ["Mg", 0.8348, 0.2923, 0.7686], ["Mg", 0.015, 0.8322, 0.9441], ["O", 0.6765, 0.1287, 0.7481], ["Mg", 0.5217, 0.4077, 0.837], ["O", 0.1756, 0.8293, 0.9643], ["O", 0.8482, 0.3278, 0.6942], ["La", 0.2934, 0.4853, 0.8705], ["O", 0.3652, 0.8495, 0.6918], ["O", 0.5007, 0.9994, 0.9636], ["O", 0.3424, 0.6746, 0.6436], ["O", 0.1223, 0.8803, 0.7854], ["O", 0.3192, 0.1593, 0.644], ["O", 0.6628, 0.1299, 0.864], ["O", 0.5545, 0.6052, 0.8476], ["O", 0.1621, 0.4999, 0.9145], ["Mg", 0.5159, 0.9947, 0.8903], ["Mg", 0.179, 0.6748, 0.6682], ["La", 0.2227, 0.3929, 0.7425], ["O", 0.9869, 0.9854, 0.643], ["Mg", 0.823, 0.002, 0.9419], ["O", 0.2784, 0.3129, 0.9081], ["Mg", 0.6044, 0.6465, 0.8031], ["O", 0.8363, 0.1709, 0.9639], ["La", 0.5555, 0.9577, 0.7884], ["O", 0.8442, 0.6671, 0.9623], ["O", 0.9841, 0.1378, 0.6931], ["O", 0.6666, 0.9844, 0.914], ["O", 0.6709, 0.341, 0.6421], ["O", 0.6625, 0.8389, 0.6437], ["Mg", 0.0053, 0.9966, 0.7169], ["Mg", 0.175, 0.6667, 0.9389], ["O", 0.9873, 0.3044, 0.7444], ["O", 0.0606, 0.6728, 0.7079], ["Mg", 0.8379, 0.162, 0.8866], ["Mg", 0.9998, 0.3307, 0.6662], ["O", 0.025, 0.5057, 0.6439], ["Mg", 0.1679, 0.8324, 0.8916], ["O", 0.8397, 0.327, 0.9119], ["Mg", 0.5225, 0.0188, 0.7178], ["O", 0.3224, 0.2987, 0.8459], ["O", 0.202, 0.412, 0.7992], ["O", 0.3185, 0.1536, 0.9635], ["O", 0.3401, 0.8433, 0.9115], ["La", 0.6645, 0.775, 0.7294], ["Mg", 0.682, 0.3131, 0.8837], ["Mg", 0.3174, 0.4984, 0.94], ["O", 0.8517, 0.7799, 0.702], ["Mg", 0.6451, 0.2076, 0.8276], ["O", 0.4773, 0.6297, 0.9092], ["O", 0.5094, 0.0205, 0.6437], ["O", 0.0459, 0.1065, 0.8196], ["Mg", 0.2507, 0.2577, 0.8043], ["O", 0.4779, 0.4998, 0.9648], ["O", 0.1587, 0.0018, 0.6938], ["La", 0.6862, 0.5064, 0.6758], ["O", 0.5651, 0.5185, 0.7213], ["O", 0.3339, 0.6677, 0.9636], ["Mg", 0.8256, 0.9977, 0.6645], ["O", 0.5221, 0.1846, 0.6987], ["O", 0.4968, 0.5012, 0.6454], ["Mg", 0.0045, 0.481, 0.8895], ["O", 0.3848, 0.9319, 0.7512], ["Mg", 0.8426, 0.5089, 0.9376], ["Mg", 0.337, 0.9989, 0.9395], ["Mg", 0.8349, 0.1618, 0.7174], ["O", 0.967, 0.1104, 0.9094], ["O", 0.8148, 0.7183, 0.8008], ["Mg", 0.3195, 0.4958, 0.6609], ["O", 0.1691, 0.8324, 0.6446], ["Mg", 0.2603, 0.7618, 0.7273], ["O", 0.5161, 0.1591, 0.9118], ["O", 0.9892, 0.991, 0.9636], ["Mg", 0.3002, 0.035, 0.7701], ["O", 0.198, 0.5954, 0.7523], ["O", 0.5558, 0.4444, 0.7945], ["Mg", 0.1433, 0.1495, 0.9379], ["O", 0.4454, 0.0883, 0.8059], ["O", 0.6705, 0.968, 0.6977], ["O", 0.847, 0.6721, 0.6434], ["O", 0.3465, 0.7779, 0.8184], ["O", 0.6955, 0.4961, 0.9031], ["La", 0.4889, 0.3485, 0.9307], ["Mg", 0.5022, 0.822, 0.9385], ["Mg", 0.0064, 0.8273, 0.6691], ["O", 0.6772, 0.3373, 0.963], ["La", 0.5511, 0.3251, 0.7474], ["O", 0.8149, 0.4678, 0.7659], ["Mg", 0.0175, 0.474, 0.7178], ["La", 0.9549, 0.715, 0.7504], ["Mg", 0.6756, 0.198, 0.6674], ["Mg", 0.1487, 0.1434, 0.6651], ["La", 0.134, 0.1014, 0.8704]]}, "definitions": "The barrier for holes is the channel's valence edge less the insulator's, and that for electrons is the insulator's conduction edge less the channel's. By our own rule, the glass's valence edge passes over one filled level for every 20 anions, which in oxides usually puts it 0.2 to 0.7 eV under the highest, and with nitrogen can put it further. Its conduction edge passes over up to as many empty levels that are spread over fewer than ten atoms.", "run_times": ["r²SCAN and HSE06 on the channel's crystal (8 atoms): 8 s on 16 vCPUs (Intel Xeon).", "melt, quench and vibrations of the glass with PET-MAD, 6 runs (126 atoms): 1,002 to 2,464 s each on 4 vCPUs (AMD EPYC, Intel Xeon).", "r²SCAN relaxation of the glass in the DFT code, 6 runs (126 atoms): 178 to 383 s each on 16 vCPUs (AMD EPYC, Intel Xeon).", "levels of the glass in the DFT code, once with HSE06 and twice with dielectric-dependent PBE0, 6 runs (126 atoms): 284 to 640 s each on 16 vCPUs (AMD EPYC, Intel Xeon).", "melt and quench of the insulator on the channel with PET-MAD, 10 runs (285 atoms): 657 to 2,538 s each on 16 vCPUs (AMD EPYC, Intel Xeon).", "r²SCAN relaxation of the stack in the DFT code, 10 runs (381 atoms): 284 to 684 s each on 16 vCPUs (Intel Xeon)."]}